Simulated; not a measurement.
{"formula": "Mn3Al", "space_group": "I4/mmm", "property": "magnetic ordering temperature, exchange couplings and magnons", "method": {"name": "r²SCAN linear response, with a classical Monte Carlo", "program": "The DFT code and UppASD 6.0.2"}, "notes": ["These values belong to the calculated collinear order, which may well not be the real one, and another order would have others.", "The spins are turned slightly, with all the electrons free to relax, and the energy is mapped on E = −Σ J e·e over pairs of unit vectors, so a positive J favours parallel spins.", "The model leaves out anisotropy, which can hold a collinear order against a small gain.", "The Curie–Weiss temperature is much rougher than an ordering temperature, and can have the wrong sign where couplings compete.", "A coupling's neighbours are the number of such pairs that an atom of its first site has, on average.", "An element's sites are numbered as they come in the structure.", "The remaining notes are on the crystal's structure and ground state.", "r²SCAN can give a metal moments that are too large, or that the real one lacks, and can choose the wrong order.", "r²SCAN's large moments on Mn made several metals' volumes over 5% too large in our tests."], "caution": "Some of these results are doubtful; see the notes after them.", "values": {"curie_temperature_K": null, "mean_field_temperature_K": null, "curie_weiss_temperature_K": -811, "model_keeps_the_order": false, "magnon_bandwidth_meV": null, "mean_spins_with_what_they_induce_μB": {"Mn1": 3.56, "Mn2": 2.78}, "chief_couplings": [{"pair": "Mn1–Mn2", "distance_Å": 2.64, "neighbours": 8, "spins": "opposed", "J_meV": 17.2}, {"pair": "Mn1–Mn2", "distance_Å": 4.66, "neighbours": 16, "spins": "opposed", "J_meV": -13.9}, {"pair": "Mn2–Mn2", "distance_Å": 2.72, "neighbours": 4, "spins": "parallel", "J_meV": -99.8}, {"pair": "Mn2–Mn2", "distance_Å": 3.63, "neighbours": 2, "spins": "parallel", "J_meV": 32.4}, {"pair": "Mn2–Mn2", "distance_Å": 3.84, "neighbours": 4, "spins": "parallel", "J_meV": -12.0}, {"pair": "Mn2–Mn2", "distance_Å": 4.54, "neighbours": 8, "spins": "parallel", "J_meV": -9.1}, {"pair": "Mn2–Mn2", "distance_Å": 5.43, "neighbours": 4, "spins": "parallel", "J_meV": 30.5}, {"pair": "Mn2–Mn2", "distance_Å": 7.27, "neighbours": 2, "spins": "parallel", "J_meV": -11.9}, {"pair": "Mn1–Mn1", "distance_Å": 3.84, "neighbours": 4, "spins": "parallel", "J_meV": 6.7}]}, "structure": {"cell": {"a": 3.84, "c": 7.268}, "sites": [["Mn", "2a", 0, 0, 0], ["Mn", "4d", 0, 0.5, 0.25], ["Al", "2b", 0, 0, 0.5]], "relaxed_in": "r²SCAN", "starting_structure": "a calculated one from the Alexandria database"}, "ground_state": {"method": "r²SCAN", "program": "dft", "energy_above_hull_meV_per_atom": 0, "magnetic_order": "ferrimagnetic"}, "notes_on_the_results": {"notes": ["In this calculation it is a metal.", "All of one atom's couplings add up to: Mn1 +49.9, Mn2 −261 meV. In such a sum each counts as positive where it favours this order. The model fades them out between 12 and 24 Å, and each sum is of the faded ones, though the chief couplings are given whole. In the model, parallel spins lie 41 meV per spin above this order, with the structure held.", "Cooled in UppASD, the model ends in another collinear order, 290 meV per spin below this order. In that state the Mn2–Mn2 pairs at 2.72 Å that are parallel in this order have a mean cosine of −1.00, and the Mn1–Mn2 pairs at 4.66 Å that are opposed in this order have a mean cosine of 0.00.", "In a classical Monte Carlo (UppASD) the cooled state orders at 1650 K, against 2230 K in mean field. Since that state isn't the collinear order that was calculated, neither of its temperatures is given as a value. Couplings from small turns may not hold so far from the calculated order, so they suggest only that turning some spins would lower it. In a ferrimagnet the Curie–Weiss temperature describes only the susceptibility far above the transition, and says little about the transition itself.", "The response is on a k-mesh of 2,025 points, with a smearing of 0.1 eV.", "A metal's distant couplings converge slowly. In our test on 142 metals of up to 16 atoms, by the force theorem, a k-mesh 1.5 times as fine, with the couplings faded out by 36 Å, changed the mean-field temperature by a median 1%. It changed those stiffnesses and magnon speeds that we would give as values by a median 3%, and one in ten by over 14%, and it reversed the order's stability against small turns in 9 of the metals.", "The remaining notes are on the crystal's structure and ground state.", "The crystal's relaxation moved far from the starting structure.", "The crystal's relaxation began in space group Immm with 4 atoms in the primitive cell, and ended within 0.03 Å of the higher symmetry of space group I4/mmm."]}, "run_times": {"this_property": ["r²SCAN single point (4 atoms, 245 k-points, spin-polarised, light settings): 6 s on 4 vCPUs (AMD EPYC).", "r²SCAN single point with exchange couplings (4 atoms, 2,025 k-points, spin-polarised): 12 min on 4 vCPUs (Intel Xeon).", "UppASD, classical Heisenberg Monte Carlo temperature scan with the model's ground state (3 spins and 4,795 couplings per cell, supercells of some thousands of spins): 14 min on 4 vCPUs (AMD EPYC).", "Together these used 1.7 vCPU-hours."]}}